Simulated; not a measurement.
{"formula": "Ba4Sb2O", "space_group": "I4/mmm", "property": "spin–orbit splittings at the band edges", "method": {"name": "r²SCAN with spin–orbit coupling", "program": "dft", "known_error": "In our tests on 11 semiconductors with no atom heavier than tellurium, r²SCAN's split-off energies were typically 5% under the measured ones (in Carrier and Wei, arXiv:cond-mat/0403409), while its gaps are usually too narrow, and its spin splittings have had only one test against measurement (Sakano et al., arXiv:1205.3005)."}, "notes": ["The bands, and so the gap, were made self-consistent with spin–orbit coupling, with no atom moved.", "The crystal has an inversion, which with time reversal keeps every level twofold, so no band's spins are split.", "Coordinates of k are in the reciprocal axes of the conventional cell.", "The remaining notes are on the crystal's structure and ground state.", "Without spin–orbit coupling, a narrow gap in r²SCAN+rVV10 of a compound of Sb, Te, Hg or Tl can be too wide as well as too narrow.", "With spin–orbit coupling a gap in r²SCAN+rVV10 is usually too narrow, so it needn't be nearer the real one than the gap without."], "structure": {"cell": {"a": 5.247, "c": 18.236}, "sites": [["Ba", "4c", 0, 0.5, 0], ["Ba", "4e", 0, 0, 0.1704], ["Sb", "4e", 0, 0, 0.3623], ["O", "2a", 0, 0, 0]], "relaxed_in": "r²SCAN+rVV10", "starting_structure": "a calculated one from the Materials Project"}, "values": {"r²SCAN_gap_without_the_coupling_eV": 0.94, "r²SCAN_gap_with_the_coupling_eV": 0.76, "valence_top_at": "zone-boundary point k = (0, 0, 1)", "conduction_bottom_at": "zone-boundary point k = (0, 0, 1)", "valence_spin_splitting_meV": 0, "valence_spin_splitting_coefficient_α_eV_Å": 0, "conduction_spin_splitting_meV": 0, "conduction_spin_splitting_coefficient_α_eV_Å": 0}, "ground_state": {"method": "r²SCAN+rVV10", "program": "dft", "energy_above_hull_meV_per_atom": 0, "magnetic_order": "none"}, "notes_on_the_results": {"notes": ["Without the coupling, neither edge is a threefold level that lies clear of the other bands, so no split-off energy is given."]}, "run_times": {"this_property": ["r²SCAN single point, 2 runs (7 atoms): 2 s (36 k-points) and 7 s (147 k-points) on 4 vCPUs.", "r²SCAN single point with band energies, 6 runs (7 atoms, 36 k-points): from 3 s (bands at 6 k-points) to 11 s (bands at 50 k-points) on 4 vCPUs, summing to 37 s.", "r²SCAN+SOC single point with band energies (7 atoms, 36 k-points, with a search for the band edges): 41 s on 16 vCPUs (Intel Xeon).", "Together these used 14 vCPU-minutes."]}}